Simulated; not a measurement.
{"formula": "BaMn2Sb2", "space_group": "I4/mmm", "property": "refractive index and optical absorption", "method": {"name": "r²SCAN+rVV10 by independent particles, moved to HSE06's gap, without excitons, local fields, phonons or spin–orbit coupling", "program": "dft", "known_error": "We have no test on magnets, and in our tests on 54 other crystals with direct gaps over 1.2 eV, it missed the refractive index measured below the gap by 3% on average."}, "notes": ["In a magnet one shift for all transitions is crude, and those within an ion's own shell, which colour many such crystals, are missing. If p, d or f levels of Sb form a band edge, spin–orbit coupling mixes them, which can brighten a weak or forbidden transition, though not one that parity forbids.", "Spin–orbit coupling, which is left out, narrows the band gap by an estimated 0.06 eV, and may move the onsets by as much.", "HSE06 can hold up moments and open a false gap in a compound that is really a metal, as many with one d electron or a mixed valence are.", "The onsets share the error of HSE06's gap. We have no test on such magnets, and in our tests on 44 magnetic insulators of 3d metals HSE06 missed the measured gap by 0.7 eV on average.", "Coordinates of k are in the reciprocal axes of the conventional cell.", "The remaining notes are on the crystal's structure and ground state.", "Without a U, the gap in r²SCAN+rVV10 of a compound with moments on an open d shell can be several times too narrow.", "r²SCAN+rVV10 can choose the wrong magnetic order, or give one to a crystal that really has none."], "structure": {"cell": {"a": 4.396, "c": 14.269}, "sites": [["Ba", "2a", 0, 0, 0], ["Mn", "4d", 0, 0.5, 0.25], ["Sb", "4e", 0, 0, 0.3643]], "relaxed_in": "r²SCAN+rVV10", "starting_structure": "a calculated one from the Materials Project"}, "values": {"refractive_index_at_long_wavelengths": 3.57, "electronic_permittivity": 12.8, "refractive_index_at_589_nm": 4.13, "refractive_index_at_589_nm_by_polarisation": {"across c": 3.82, "along c": 4.71}, "birefringence_at_long_wavelengths": 0.174, "birefringence_at_589_nm": 0.891, "abbe_number": null, "onset_of_direct_absorption_at_1_per_μm_eV": 1.09, "onset_above_band_gap_eV": 0.31, "onset_of_direct_absorption_at_10_per_μm_eV": 1.52, "direct_absorption_at_589_nm_per_μm": 23, "efficiency_of_an_ideal_solar_cell_0.5_μm_thick_by_direct_absorption_percent": 20.2}, "ground_state": {"method": "r²SCAN+rVV10", "program": "dft", "energy_above_hull_meV_per_atom": 0, "magnetic_order": "antiferromagnetic"}, "notes_on_the_results": {"notes": ["Every transition is moved up by 0.37 eV, which makes the least direct gap 1.08 eV, as in HSE06. The band gap in HSE06 is 0.78 eV, and without phonons nothing is absorbed between the two.", "The transition across r²SCAN+rVV10's least direct gap, at a point near k = (0, 0, 0.15), is weak: its Kane energy 2|p|²/m is 0.16 eV, as a mean over polarisations (0.00 across c and 0.47 along c). The first transition at that point whose mean Kane energy is 1 eV or more lies 0.18 eV higher.", "The polarisations' onsets lie close together: their spread, from where one reaches 1 per μm to where all do, is 0.03 eV.", "Up to 8 eV, the mean ε₂, smoothed, has peaks of 15 at 2.5 eV, 15 at 3.3 eV and 12 at 4.3 eV.", "Light of 589 nm lies above the direct gap, so the index there is the real part of a complex one, which we haven't tested and which can change fast with the wavelength. The mean index doesn't rise from 656 nm to 486, where it is 4.01 and 3.75, so it has no Abbe number.", "Sunlight (AM1.5G) offers 55.6 mA/cm² above the band gap of 0.78 eV, of which a film 500 nm thick on a mirror, with no reflection at its front, absorbs 44.3 by direct transitions. With only the radiative loss of a perfect absorber with that gap, a film's efficiency would be 20.2%."]}, "run_times": {"this_property": ["HSE06 single point with band energies, 2 runs (5 atoms, 75 k-points, spin-polarised): 28 s (bands at 6 k-points) and 47 s (bands at 1 k-point) on 16 vCPUs.", "HSE06 single point (5 atoms, 75 k-points, spin-polarised): 23 s on 16 vCPUs (AMD EPYC).", "r²SCAN+rVV10 single point with independent-particle optics, 2 runs (5 atoms, 288 k-points, spin-polarised): 46 s (1 k-point for the optics, 24 empty bands) and 7.0 min (41 empty bands) on 4 vCPUs (AMD EPYC).", "Together these used 57 vCPU-minutes."]}}